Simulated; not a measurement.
{"formula": "NpO2Cl2", "space_group": "Pnma", "property": "electric field gradients and quadrupole couplings", "method": {"name": "r²SCAN+U (U = 1 eV on Np)", "program": "dft", "known_error": "In our tests on 74 crystals, none a known magnet or with a U, 83 quadrupole couplings lay typically 10% from the measured ones, but small ones can be far off, and in four salts with nearly degenerate d orbitals Fe's Mössbauer splittings were mostly 1.6 to 3 times too large."}, "notes": ["The gradients are for atoms at rest. Vzz is the tensor's principal value of largest size. A coupling is the size of eQVzz/h, for the isotope's tabulated quadrupole moment Q (Stone, IAEA, INDC(NDS)-0833, 2021). A site's number counts its element's sites in the structure's order.", "Spin–orbit coupling is left out, which can move the gradients at and beside Np. In our tests it moved some heavy elements' by next to nothing, and Bi's in Bi₂Se₃ by over half.", "The gradients are those of the magnetic state, whose order, uneven filling of the orbitals or slight distortion can give a site a gradient or an asymmetry that the structure's symmetry forbids. Where it makes a site's atoms differ, the largest is given. An NQR line leaves out the hyperfine field of that order, which would split it.", "The remaining notes are on the crystal's structure and ground state.", "The ground state's moments on neptunium are the spins alone, without the orbital moments that spin–orbit coupling brings. The real moments on neptunium, and their order, may be quite different, or they may vanish.", "With spin–orbit coupling a gap in r²SCAN+U is usually too narrow, so it needn't be nearer the real one than the gap without.", "r²SCAN+U can choose the wrong magnetic order, or give one to a crystal that really has none."], "caution": "The crystal's structure or ground state is in some doubt; see the notes after the results.", "values": {"sites": {"Np": {"Vzz_1e21_V_per_m2": null}, "O1": {"Vzz_1e21_V_per_m2": 2.45, "asymmetry": 0.1, "isotope": "17O", "quadrupole_coupling_size_MHz": 1.52, "highest_NQR_line_MHz": 0.454}, "O2": {"Vzz_1e21_V_per_m2": 3.76, "asymmetry": 0.05, "isotope": "17O", "quadrupole_coupling_size_MHz": 2.33, "highest_NQR_line_MHz": 0.698}, "Cl": {"Vzz_1e21_V_per_m2": -9.55, "asymmetry": 0.49, "Vzz_axis": "at 89° to its shortest bond (to Np)", "isotope": "35Cl", "quadrupole_coupling_size_MHz": 18.9, "highest_NQR_line_MHz": 9.8}}}, "structure": {"cell": {"a": 5.806, "b": 8.402, "c": 8.805}, "sites": [["Np", "4c", 0.0747, 0.25, 0.0724], ["O", "4c", 0.3038, 0.25, 0.9484], ["O", "4c", 0.3442, 0.25, 0.2926], ["Cl", "8d", 0.178, 0.5585, 0.1266]], "relaxed_in": "r²SCAN+U (U = 1 eV on Np)", "starting_structure": "a guess, made by putting other elements into another crystal's structure, and relaxing or resizing it with learned potentials"}, "ground_state": {"method": "r²SCAN+U", "program": "dft", "energy_above_hull_meV_per_atom": 0, "magnetic_order": "antiferromagnetic"}, "notes_on_the_results": {"notes": ["In 10²¹ V/m², Vzz comes out as +79.7 (asymmetry 0.27) at Np. That isn't given as a value, since the f shell may be partly filled, and this calculation can't be relied on for which of its orbitals are filled.", "By Löwdin's projections, Cl's p orbital along the axis of Vzz holds 1.89 electrons, and the two across it 1.71 each on average. These counts move charge from anions to cations, so they compare only between sites with like neighbours, and to about 0.03 electron. In our tests an imbalance of under 0.2 electron followed the gradient poorly.", "The remaining notes are on the crystal's structure and ground state.", "The electrons with a U may settle in several states, and this is the lowest that a search found in this cell."]}, "run_times": {"this_property": ["r²SCAN+U single point with electric field gradients (20 atoms, 90 k-points, spin-polarised): 62 s on 16 vCPUs (AMD EPYC).", "r²SCAN+U single point (20 atoms, 90 k-points, spin-polarised): 45 s on 16 vCPUs (AMD EPYC).", "Together these used 29 vCPU-minutes."]}}